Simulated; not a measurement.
{"formula": "Na2CePaS4", "space_group": "P2/m", "property": "Bader charges", "method": {"name": "r²SCAN, with Bader's analysis of the density", "program": "our DFT code", "known_error": "In our tests on over 100 crystals, our DFT code's and VASP's mean charges of an element differed by 0.01 e in the median, and by about 0.3 e at most, in perchlorates, where our DFT code's match a calculation with all the electrons."}, "notes": ["A Bader charge is not an oxidation state: in a salt it's usually smaller, and in an alloy it also counts how the atoms share the space.", "Our own script averages the atoms' charges, and gives any maximum of the density on a bond between two like atoms of a non-metal or metalloid to those atoms.", "Electrons between the atoms, as in an electride, count as an atom's unless the density has a maximum there.", "The values leave out spin–orbit coupling.", "The remaining notes are on the crystal's structure and ground state.", "Few compounds of Pa have been made, so a missing competing phase is likelier than usual.", "r²SCAN leaves the 4f electron of trivalent Ce at the Fermi level, which can make an insulator a metal. A partly filled 4f shell has several states in r²SCAN, and a calculation can end in one that is up to 0.1 eV per atom above the lowest.", "A partly filled 5f shell has several states in r²SCAN, and a calculation can end in one that is up to 0.1 eV per atom above the lowest, with another gap and another ranking of the magnetic orders.", "r²SCAN puts the filled 5f levels of protactinium too high and the empty ones too low, which can close a gap.", "r²SCAN can give a metal moments that are too large, or that the real one lacks, and can choose the wrong order."], "caution": "The crystal's structure or ground state is in some doubt; see the notes after the results.", "structure": {"cell": {"a": 7.122, "b": 4.059, "c": 7.082, "beta": 109.43}, "sites": [["Na", "1a", 0, 0, 0], ["Na", "1e", 0.5, 0.5, 0], ["Ce", "1f", 0, 0.5, 0.5], ["Pa", "1g", 0.5, 0, 0.5], ["S", "2m", 0.2547, 0, 0.7378], ["S", "2n", 0.2611, 0.5, 0.2645]], "relaxed_in": "r²SCAN", "starting_structure": "a calculated one from the Alexandria database"}, "values": {"mean_charges_e": {"Na": 0.87, "Ce": 1.8, "Pa": 2.04, "S": -1.39}, "mean_basin_volumes_Å3": {"Na": 9.5, "Ce": 20.6, "Pa": 21.6, "S": 33.0}}, "ground_state": {"method": "r²SCAN", "program": "our DFT code", "energy_above_hull_meV_per_atom": 49, "magnetic_order": "antiferromagnetic", "kind_of_order_is_decided_in_this_method": false}, "notes_on_the_results": {"notes": ["The remaining notes are on the crystal's structure and ground state.", "The ground state's moments on protactinium are the spins alone, without the orbital moments that spin–orbit coupling brings. The real moments on protactinium, and their order, may be quite different, or they may vanish.", "The magnetic order is undecided, since the lowest states are too close to rank with confidence.", "Spin–orbit coupling takes the ground state's density of states at the Fermi level from 0.32 to 0.39 per eV per atom."]}, "run_times": {"this_property": ["Our DFT code, r²SCAN single point with Bader charges (16 atoms, 216 k-points, spin-polarised): 5.4 min on 16 vCPUs (Intel Xeon)."]}}